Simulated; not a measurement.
{"formula": "Na2Li2B2O5", "space_group": "Cmcm", "property": "infrared spectrum", "method": {"name": "r²SCAN, from the harmonic vibrations at Γ and the Born charges", "program": "dft", "known_error": "In our tests of r²SCAN on 200 measured infrared and Raman lines of 41 crystals, half of the frequencies were within 1.6% and nine in ten within 7%, soft ones worst, but no intensity was compared with a measurement."}, "notes": ["By symmetry, the optical modes are 10Ag + 6B1g + 4B2g + 10B3g, seen in Raman spectra alone; 11B1u + 11B2u + 6B3u, seen in infrared spectra alone; and 5Au, seen in neither.", "Only a few kinds of bond are examined in naming a mode's motion, so it may also stretch others.", "The lines are at their harmonic, transverse frequencies. Stability away from Γ wasn't calculated. Intensities are areas, averaged over directions and for a mole of the formula as it's written. A relative one has the largest as 100, and is null where symmetry forbids the line. Brackets give the direction of the field that is absorbed. Only the main shares of the kinetic energy are given.", "The remaining notes are on the crystal's structure and ground state.", "The gap in r²SCAN is typically 20 to 30% too narrow, by our tests."], "caution": "Some of these results are doubtful; see the notes after them.", "structure": {"cell": {"a": 3.275, "b": 9.978, "c": 13.365}, "sites": [["Na", "4a", 0, 0, 0], ["Na", "4c", 0, 0.1235, 0.25], ["Li", "8f", 0, 0.2899, 0.5688], ["B", "8f", 0, 0.4105, 0.1523], ["O", "4c", 0, 0.3552, 0.25], ["O", "8f", 0, 0.3179, 0.0764], ["O", "8f", 0, 0.4561, 0.6355]], "relaxed_in": "r²SCAN", "starting_structure": "a measured one from the Crystallography Open Database"}, "values": {"infrared_active_lines": 28, "strongest_line_cm-1": 1189, "its_intensity_km_per_mol": 1923, "total_intensity_km_per_mol": 6344, "highest_polar_longitudinal_frequency_cm-1": 1508, "lines": [{"frequency_cm-1": 44, "symmetry": "B1g", "relative_intensity": null, "raman_active": true, "kinetic_energy": "O 93%", "motion": "bends B₂O₅ groups"}, {"frequency_cm-1": 44, "symmetry": "B3u (∥ a)", "relative_intensity": 0, "raman_active": false, "kinetic_energy": "O 91%", "motion": "bends B₂O₅ groups"}, {"frequency_cm-1": 70, "symmetry": "Au", "relative_intensity": null, "raman_active": false, "kinetic_energy": "O 59%, Na 16%, Li 16%", "motion": "turns B₂O₅ groups"}, {"frequency_cm-1": 90, "symmetry": "B1u (∥ c)", "relative_intensity": 0, "raman_active": false, "kinetic_energy": "O 49%, Na 34%"}, {"frequency_cm-1": 95, "symmetry": "B1g", "relative_intensity": null, "raman_active": true, "kinetic_energy": "O 51%, Na 39%"}, {"frequency_cm-1": 100, "symmetry": "B3g", "relative_intensity": null, "raman_active": true, "kinetic_energy": "O 67%, Na 23%", "motion": "turns B₂O₅ groups"}, {"frequency_cm-1": 118, "symmetry": "Ag", "relative_intensity": null, "raman_active": true, "kinetic_energy": "O 51%, Na 31%", "motion": "shifts B₂O₅ groups"}, {"frequency_cm-1": 140, "symmetry": "B3u (∥ a)", "relative_intensity": 0, "raman_active": false, "kinetic_energy": "O 74%, Na 17%", "motion": "turns B₂O₅ groups"}, {"frequency_cm-1": 145, "symmetry": "Au", "relative_intensity": null, "raman_active": false, "kinetic_energy": "O 55%, Na 42%"}, {"frequency_cm-1": 148, "symmetry": "B2u (∥ b)", "relative_intensity": 4, "raman_active": false, "kinetic_energy": "Na 88%"}, {"frequency_cm-1": 150, "symmetry": "B1u (∥ c)", "relative_intensity": 0, "raman_active": false, "kinetic_energy": "Na 76%, O 21%"}, {"frequency_cm-1": 160, "symmetry": "B2g", "relative_intensity": null, "raman_active": true, "kinetic_energy": "O 88%", "motion": "turns B₂O₅ groups"}, {"frequency_cm-1": 166, "symmetry": "B3u (∥ a)", "relative_intensity": 2, "raman_active": false, "kinetic_energy": "Na 95%"}, {"frequency_cm-1": 193, "symmetry": "Au", "relative_intensity": null, "raman_active": false, "kinetic_energy": "O 56%, Na 41%"}, {"frequency_cm-1": 201, "symmetry": "B3g", "relative_intensity": null, "raman_active": true, "kinetic_energy": "O 45%, Na 43%"}, {"frequency_cm-1": 210, "symmetry": "B2u (∥ b)", "relative_intensity": 0, "raman_active": false, "kinetic_energy": "Na 90%"}, {"frequency_cm-1": 220, "symmetry": "Ag", "relative_intensity": null, "raman_active": true, "kinetic_energy": "O 49%, Na 46%"}, {"frequency_cm-1": 222, "symmetry": "B1g", "relative_intensity": null, "raman_active": true, "kinetic_energy": "O 48%, Na 43%"}, {"frequency_cm-1": 223, "symmetry": "B2g", "relative_intensity": null, "raman_active": true, "kinetic_energy": "O 92%", "motion": "bends B₂O₅ groups"}, {"frequency_cm-1": 224, "symmetry": "B1u (∥ c)", "relative_intensity": 0, "raman_active": false, "kinetic_energy": "Na 89%"}, {"frequency_cm-1": 229, "symmetry": "B2u (∥ b)", "relative_intensity": 6, "raman_active": false, "kinetic_energy": "Na 69%, O 27%"}, {"frequency_cm-1": 230, "symmetry": "B1u (∥ c)", "relative_intensity": 7, "raman_active": false, "kinetic_energy": "Na 62%, O 28%"}, {"frequency_cm-1": 231, "symmetry": "B3u (∥ a)", "relative_intensity": 8, "raman_active": false, "kinetic_energy": "Na 54%, O 43%"}, {"frequency_cm-1": 232, "symmetry": "B1g", "relative_intensity": null, "raman_active": true, "kinetic_energy": "O 81%, Na 16%", "motion": "turns B₂O₅ groups"}, {"frequency_cm-1": 276, "symmetry": "B3g", "relative_intensity": null, "raman_active": true, "kinetic_energy": "O 47%, Na 32%, B 19%", "motion": "shifts B₂O₅ groups"}, {"frequency_cm-1": 278, "symmetry": "Ag", "relative_intensity": null, "raman_active": true, "kinetic_energy": "O 70%, Na 21%", "motion": "bends B₂O₅ groups"}, {"frequency_cm-1": 297, "symmetry": "B2u (∥ b)", "relative_intensity": 0, "raman_active": false, "kinetic_energy": "O 67%, Li 16%", "motion": "bends B₂O₅ groups"}, {"frequency_cm-1": 361, "symmetry": "B2u (∥ b)", "relative_intensity": 0, "raman_active": false, "kinetic_energy": "O 59%, Li 33%", "motion": "bends B₂O₅ groups"}, {"frequency_cm-1": 407, "symmetry": "B1u (∥ c)", "relative_intensity": 21, "raman_active": false, "kinetic_energy": "Li 54%, O 40%"}, {"frequency_cm-1": 420, "symmetry": "B3g", "relative_intensity": null, "raman_active": true, "kinetic_energy": "Li 82%, O 17%"}, {"frequency_cm-1": 425, "symmetry": "Ag", "relative_intensity": null, "raman_active": true, "kinetic_energy": "Li 88%"}, {"frequency_cm-1": 435, "symmetry": "Au", "relative_intensity": null, "raman_active": false, "kinetic_energy": "Li 81%, O 16%"}, {"frequency_cm-1": 436, "symmetry": "B3u (∥ a)", "relative_intensity": 18, "raman_active": false, "kinetic_energy": "Li 80%, O 17%"}, {"frequency_cm-1": 451, "symmetry": "B3g", "relative_intensity": null, "raman_active": true, "kinetic_energy": "Li 46%, O 42%"}, {"frequency_cm-1": 456, "symmetry": "B2g", "relative_intensity": null, "raman_active": true, "kinetic_energy": "Li 92%"}, {"frequency_cm-1": 457, "symmetry": "B1g", "relative_intensity": null, "raman_active": true, "kinetic_energy": "Li 92%"}, {"frequency_cm-1": 470, "symmetry": "B1u (∥ c)", "relative_intensity": 7, "raman_active": false, "kinetic_energy": "Li 55%, O 36%"}, {"frequency_cm-1": 471, "symmetry": "Ag", "relative_intensity": null, "raman_active": true, "kinetic_energy": "O 82%", "motion": "bends B₂O₅ groups"}, {"frequency_cm-1": 522, "symmetry": "B2u (∥ b)", "relative_intensity": 26, "raman_active": false, "kinetic_energy": "Li 80%, O 16%"}, {"frequency_cm-1": 527, "symmetry": "Ag", "relative_intensity": null, "raman_active": true, "kinetic_energy": "Li 89%"}, {"frequency_cm-1": 565, "symmetry": "B2u (∥ b)", "relative_intensity": 1, "raman_active": false, "kinetic_energy": "O 48%, Li 45%"}, {"frequency_cm-1": 566, "symmetry": "B3g", "relative_intensity": null, "raman_active": true, "kinetic_energy": "Li 64%, O 32%"}, {"frequency_cm-1": 571, "symmetry": "B1u (∥ c)", "relative_intensity": 0, "raman_active": false, "kinetic_energy": "Li 61%, O 32%"}, {"frequency_cm-1": 620, "symmetry": "B1u (∥ c)", "relative_intensity": 5, "raman_active": false, "kinetic_energy": "O 79%, B 20%", "motion": "bends B₂O₅ groups"}, {"frequency_cm-1": 641, "symmetry": "B3g", "relative_intensity": null, "raman_active": true, "kinetic_energy": "O 85%", "motion": "bends B₂O₅ groups"}, {"frequency_cm-1": 680, "symmetry": "Ag", "relative_intensity": null, "raman_active": true, "kinetic_energy": "O 87%", "motion": "bends B₂O₅ groups"}, {"frequency_cm-1": 682, "symmetry": "B2u (∥ b)", "relative_intensity": 3, "raman_active": false, "kinetic_energy": "O 79%", "motion": "bends B₂O₅ groups"}, {"frequency_cm-1": 726, "symmetry": "B2g", "relative_intensity": null, "raman_active": true, "kinetic_energy": "B 86%", "motion": "bends B₂O₅ groups"}, {"frequency_cm-1": 727, "symmetry": "Au", "relative_intensity": null, "raman_active": false, "kinetic_energy": "B 86%", "motion": "bends B₂O₅ groups"}, {"frequency_cm-1": 728, "symmetry": "B1g", "relative_intensity": null, "raman_active": true, "kinetic_energy": "B 79%, O 21%", "motion": "bends B₂O₅ groups"}, {"frequency_cm-1": 729, "symmetry": "B3u (∥ a)", "relative_intensity": 13, "raman_active": false, "kinetic_energy": "B 78%, O 21%", "motion": "bends B₂O₅ groups"}, {"frequency_cm-1": 827, "symmetry": "B2u (∥ b)", "relative_intensity": 0, "raman_active": false, "kinetic_energy": "O 84%, B 15%", "motion": "stretches B–O symmetrically"}, {"frequency_cm-1": 833, "symmetry": "Ag", "relative_intensity": null, "raman_active": true, "kinetic_energy": "O 84%", "motion": "stretches B–O symmetrically"}, {"frequency_cm-1": 1005, "symmetry": "B1u (∥ c)", "relative_intensity": 10, "raman_active": false, "kinetic_energy": "O 94%", "motion": "stretches B–O"}, {"frequency_cm-1": 1016, "symmetry": "B3g", "relative_intensity": null, "raman_active": true, "kinetic_energy": "O 99%", "motion": "stretches B–O"}, {"frequency_cm-1": 1189, "symmetry": "B1u (∥ c)", "relative_intensity": 100, "raman_active": false, "kinetic_energy": "B 59%, O 41%", "motion": "stretches B–O antisymmetrically"}, {"frequency_cm-1": 1293, "symmetry": "Ag", "relative_intensity": null, "raman_active": true, "kinetic_energy": "B 71%, O 29%", "motion": "stretches B–O symmetrically"}, {"frequency_cm-1": 1293, "symmetry": "B2u (∥ b)", "relative_intensity": 0, "raman_active": false, "kinetic_energy": "B 71%, O 28%", "motion": "stretches B–O symmetrically"}, {"frequency_cm-1": 1338, "symmetry": "B3g", "relative_intensity": null, "raman_active": true, "kinetic_energy": "B 65%, O 35%", "motion": "stretches B–O antisymmetrically"}, {"frequency_cm-1": 1350, "symmetry": "B1u (∥ c)", "relative_intensity": 0, "raman_active": false, "kinetic_energy": "B 73%, O 27%", "motion": "stretches B–O antisymmetrically"}, {"frequency_cm-1": 1358, "symmetry": "B3g", "relative_intensity": null, "raman_active": true, "kinetic_energy": "B 69%, O 31%", "motion": "stretches B–O antisymmetrically"}, {"frequency_cm-1": 1381, "symmetry": "Ag", "relative_intensity": null, "raman_active": true, "kinetic_energy": "B 74%, O 26%", "motion": "stretches B–O antisymmetrically"}, {"frequency_cm-1": 1384, "symmetry": "B2u (∥ b)", "relative_intensity": 95, "raman_active": false, "kinetic_energy": "B 74%, O 25%", "motion": "stretches B–O antisymmetrically"}]}, "ground_state": {"method": "r²SCAN", "program": "dft", "energy_above_hull_meV_per_atom": 0, "magnetic_order": "none"}, "notes_on_the_results": {"notes": ["The second strongest line, at 1384 cm⁻¹, is 95% as strong as the strongest, so a small error could make them change places.", "The Born charges, as means over directions and each element's atoms, are 1.04 for Na, 1.04 for Li, 1.92 for B and −1.60 for O. A line's dipole needn't follow from the mean Born charges, since their principal values run from 0.63 to 2.71 for B and from −2.87 to −0.65 for O."]}, "run_times": {"this_property": ["r²SCAN DFPT Γ-point phonons, permittivity and Born charges with their ground state (22 atoms, 48 k-points, further k-points of its own for the field's response): 30 s on 16 vCPUs (AMD EPYC)."]}}